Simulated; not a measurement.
{"formula": "GaAl3P4", "space_group": "P-43m", "property": "a dopant's or impurity's charge states, levels and formation energy", "of": {"defect": "interstitial K"}, "series": ["Guests between the atoms in GaAl3P4 (P-43m)", "K between the atoms in different crystals"], "results": {"r²SCAN": {"method": {"name": "r²SCAN supercell at one k-point, searched from several starting structures in PBEsol, corrected for its size, and set against HSE06's band edges, with the energies of the states that are stable or nearly so from a larger supercell of 96 atoms", "program": "VASP 6.6.1 for the supercells and the alignment of the band edges, and our DFT code for the host's permittivities, gap in HSE06 and competing phases, with our own scripts for the search, the relaxations and the size correction", "known_error": "As it's run here, against 10 measured levels of interstitials (all in Si or Ge), this method was 0.08 eV off on average, or 7% of the gap (18% at worst), where guessing mid-gap is 27% off. Any that it didn't find in the gap (2) count as at its edge. That passed our mark. The tests of the method as it's run here weren't blind: the calculation, and our rules for which values count, were refined after results on those cases had been seen, though nothing was fitted to them. Formation energies were checked only for 8 interstitial 3d metals in Si, and were 0.43 eV (16%) from measured ones on average, and mostly too low.", "formation_energies": "They are VASP's, all raised by 0.02 eV, which is our DFT code's difference from it on single points at a charge of +1, each with its own elements. That is because VASP's PAW files here are lighter."}, "values": {"host_band_gap_in_HSE06_eV": 2.31, "stable_charges": [1, 0], "transition_levels": [{"charges": "+1/0", "rests_on": "a hydrogen-like model with r²SCAN's band mass", "above_valence_band_eV": 2.16, "below_conduction_band_eV": 0.15, "kind": "shallow donor"}], "formation_energy_with_fermi_level_at_valence_band_top_eV": {"+1": 2.93, "0": 5.09}, "formation_energy_with_fermi_level_in_mid_gap_eV": 4.08, "growth_for_these_energies": {"favours_the_defect": "most", "chemical_potentials_from_elements_at_0_K_eV": {"K": -0.66}, "in_equilibrium_with": ["solid K₃Ga₁₃ from the Materials Project", "solid GaP from the Materials Project", "solid K₃Al₂P₃ (structure by analogy)", "solid AlP from the Materials Project"]}}, "bader_charges": {"method": "Bader's partition of r²SCAN's density in our DFT code, on VASP's structures and spins, in units of e. They are usually much smaller than formal charges.", "by_the_cell's_charge": {"+1": {"guest": 0.57, "nearest_neighbours": [{"element": "Ga", "count": 1, "mean_charge": 0.86, "in_the_perfect_crystal": 0.93}, {"element": "Al", "count": 3, "mean_charge": 2.14, "in_the_perfect_crystal": 2.21}, {"element": "P", "count": 6, "mean_charge": -1.84, "in_the_perfect_crystal": -1.89}]}}}, "second_code": {"method": "Our DFT code repeated the stable states in r²SCAN as single points on VASP's structures and spins, with its own PAW files and its own energies of the elements. It then searched each for a lower electronic state, with the spin free and the atoms held. The structures, the band edges, any change in a larger supercell and any hydrogen-like estimate are taken from the first calculation, so those aren't checked.", "formation_energy_from_the_elements_in_mid_gap": {"VASP_eV": 3.4, "dft_eV": 3.42, "difference_as_percent": 0.6}, "search_by_charge": {"+1": "It found no state more than 0.05 eV lower."}}}, "HSE06": {"method": {"name": "HSE06 supercell at one k-point, with the atoms relaxed from where r²SCAN left them after a search in PBEsol, and corrected for its size, with r²SCAN's changes of energy in a larger supercell of 96 atoms", "program": "Our DFT code, after the semilocal runs in VASP 6.6.1, with our own scripts for the search, the relaxations and the size correction", "known_error": "As it's run here, against 9 measured levels of interstitials (all in Si or Ge), this method was 0.13 eV off on average, or 12% of the gap (28% at worst), where guessing mid-gap is 26% off. Any that it didn't find in the gap (2) count as at its edge. That missed our pass mark, since it lacked over a fifth of the levels. It gave no value for 1 more. The tests of the method as it's run here weren't blind: the calculation, and our rules for which values count, were refined after results on those cases had been seen, though nothing was fitted to them."}, "values": {"host_band_gap_eV": 2.31, "stable_charges": [1, 0], "transition_levels": [{"charges": "+1/0", "rests_on": "a hydrogen-like model with r²SCAN's band mass", "above_valence_band_eV": 2.16, "below_conduction_band_eV": 0.15, "kind": "shallow donor"}]}}, "DD-RSH-CAM": {"method": {"name": "DD-RSH-CAM supercell at one k-point, with the atoms relaxed from where r²SCAN left them after a search in PBEsol, and corrected for its size, with r²SCAN's changes of energy in a larger supercell of 96 atoms", "program": "Our DFT code, after the semilocal runs in VASP 6.6.1, with our own scripts for the search, the relaxations and the size correction", "known_error": "As it's run here, against 9 measured levels of interstitials (all in Si or Ge), this method was 0.23 eV off on average, or 20% of the gap (54% at worst), and mostly too high, where guessing mid-gap is 26% off. Any that it didn't find in the gap (2) count as at its edge. That missed our pass mark, since it lacked over a fifth of the levels. It gave no value for 1 more. The tests of the method as it's run here weren't blind: the calculation, and our rules for which values count, were refined after results on those cases had been seen, though nothing was fitted to them."}, "values": {"host_band_gap_eV": 2.46, "stable_charges": [1, 0], "transition_levels": [{"charges": "+1/0", "rests_on": "a hydrogen-like model with r²SCAN's band mass", "above_valence_band_eV": 2.31, "below_conduction_band_eV": 0.15, "kind": "shallow donor"}]}}}, "agreement": "The functionals r²SCAN, HSE06 and DD-RSH-CAM agree that this defect can turn positive (a donor level), and that it is stable at a charge of +1 and 0. A level counts here however deep it is, and needn't dope the crystal. The one level that can be compared is (+1/0): r²SCAN, HSE06 and DD-RSH-CAM make it shallow by the same hydrogen-like model, and differ by under 1% of the gap. These results aren't independent: the hybrids start from r²SCAN's structures and spins, or from each other's, and try no other charge, and r²SCAN takes HSE06's band edges.", "formation_energy_from_the_elements_in_mid_gap": {"about": "The guest comes from its element at 0 K, and any atom that it replaces returns to its own, so no compound limits their chemical potentials. The Fermi level is in the middle of HSE06's gap, and each method has its own lowest charge there. The elements have r²SCAN's structures and magnetic orders in each method, but for weak moments and moves worth under 0.05 eV, and any change that r²SCAN found in a larger supercell is added in each. Unless it's noted otherwise, the r²SCAN and rev-vdW-DF2 values are VASP's, shifted by our DFT code's difference from it on single points in r²SCAN. The HSE06 value comes from the same code and supercells as its levels, with no dispersion forces. The rev-vdW-DF2 value comes from single points in VASP on r²SCAN's structures and spins, at each charge within 0.5 eV of the lowest in r²SCAN. HSE06's and rev-vdW-DF2's formation energies haven't been checked against measurements.", "r²SCAN": {"program": "VASP, shifted towards our DFT code", "charge": 1, "energy_eV": 3.42}, "HSE06": {"program": "our DFT code", "charge": 1, "energy_eV": 3.54, "by_charge_with_fermi_level_at_valence_band_top_eV": {"+1": 2.39}}, "rev-vdW-DF2": {"program": "VASP, shifted towards our DFT code", "charge": 1, "energy_eV": 3.22}, "agreement": {"on_the_sign": "they agree", "spread_eV": 0.32, "spread_as_percent_of_the_mean_size": 9}}, "explaining_quantities": {"about": "These are for the first supercell, and the charges that came out stable, except those whose energy is only an estimate. Each functional relaxes from the last one's structure, and stops once it's predicted to gain under 8 meV more (16 in r²SCAN, after its first step), so distances may be a few hundredths of an Å off its own minimum, or still the last one's. One k-point can split bonds that should be equal, by as much as 6% for a soft centre in a narrow gap, and so a splitting of that size doesn't show a real distortion. A guest's move off its site may be false too. Orbitals are Kohn–Sham ones at the supercell's one k-point, which misses the band edges, and count from that functional's own valence-band top with no correction for the cell's charge, so they aren't transition levels. The nearest atoms needn't all be bonded.", "host_band_edges_on_r²SCAN's_structure_with_the_mean_potentials_aligned": {"r²SCAN": {"valence_band_top_eV": 0.0, "conduction_band_bottom_eV": 1.94}, "HSE06": {"valence_band_top_eV": -0.29, "conduction_band_bottom_eV": 2.02}}, "host_static_permittivity_in_r²SCAN_principal_values": [10.0, 10.0, 10.0], "r²SCAN": {"moments_and_shares": "within VASP's atomic spheres", "by_charge": {"+1": {"nearest_atoms_Å": {"Al": [2.63, 2.63, 2.63], "Ga": [2.63], "P": [2.81, 2.81, 2.82, 2.82, 2.82, 2.82]}, "largest_move_of_a_host_atom_Å": 0.28, "the_cell's_moment_μB": 0, "highest_filled_orbital": {"eV": -0.58, "percent_on_the_guest": 1}, "lowest_empty_orbital": {"eV": 2.19, "percent_on_the_guest": 6}}}}, "HSE06": {"moments_and_shares": "Hirshfeld's and Voronoi's, in our DFT code", "by_charge": {"+1": {"nearest_atoms_Å": {"Al": [2.64, 2.64, 2.64], "Ga": [2.65], "P": [2.8, 2.8, 2.8, 2.81, 2.81, 2.81]}, "largest_move_of_a_host_atom_Å": 0.3, "the_cell's_moment_μB": 0, "highest_filled_orbital": {"eV": -0.61, "percent_on_the_guest": 1}, "lowest_empty_orbital": {"eV": 2.59, "percent_on_the_guest": 1}}}}, "DD-RSH-CAM": {"moments_and_shares": "Hirshfeld's and Voronoi's, in our DFT code", "by_charge": {"+1": {"nearest_atoms_Å": {"Al": [2.64, 2.64, 2.64], "Ga": [2.65], "P": [2.8, 2.8, 2.8, 2.81, 2.81, 2.81]}, "largest_move_of_a_host_atom_Å": 0.3, "the_cell's_moment_μB": 0, "highest_filled_orbital": {"eV": -0.61, "percent_on_the_guest": 1}, "lowest_empty_orbital": {"eV": 2.76, "percent_on_the_guest": 1}}}}}, "structure": {"host": {"relaxed_in": "r²SCAN", "relaxed_by": "our DFT code", "cell": {"a": 5.473}, "sites": [["Ga", "1a", 0, 0, 0], ["Al", "3c", 0, 0.5, 0.5], ["P", "4e", 0.2502, 0.2502, 0.2502]], "starting_structure": "an ordered model of a disordered alloy, made by putting other elements into a structure from the Materials Project or the Crystallography Open Database and relaxing it with the learned potential PET-OMat"}, "defect_in_r²SCAN": {"supercell_vectors_Å": [[-5.473, -5.473, 5.473], [-5.473, 5.473, 5.473], [-5.473, 0.0, -10.945]], "the_16_nearest_atoms_from_the_guest_by_charge_Å": {"+1": [["Al", 1.51, 1.51, 1.53], ["Al", -1.52, -1.51, 1.52], ["Al", -1.53, 1.52, -1.51], ["Ga", 1.52, -1.53, -1.52], ["P", -0.01, 2.81, 0.01], ["P", -0.04, -0.01, -2.81], ["P", 2.82, -0.01, 0.03], ["P", 0.01, -0.02, 2.82], ["P", -2.82, -0.01, -0.01], ["P", -0.02, -2.82, 0.01], ["Al", 1.33, 1.37, -4.12], ["Al", 4.14, 1.37, -1.32], ["Al", 1.38, -4.12, 1.4], ["Al", -1.4, -4.12, -1.38], ["Al", -1.35, 1.36, 4.14], ["P", 2.64, 2.65, -2.63]]}}}, "notes": {"on all the methods": ["Charges from +1 to −1 were calculated, in a supercell of 48 atoms whose images lie 9.5 Å apart. There, at one mean-value k-point, away from Γ, VASP relaxed 41 defect structures with PBEsol, and then, with r²SCAN, the best at each charge that the defect held. A relaxation stops, often at its first step in the second functional, once it is predicted to gain under 4 meV more in the first or 8 meV in the second (16 after its first step), and that gain is counted. One that runs out of steps may have up to 50 meV left. The size correction (after Kumagai and Oba) uses a static permittivity of 10.0. Of the structures in PBEsol, 24 began from random places, at a charge of +1. An earlier best structure at each such charge was also relaxed further in PBEsol, towards a tolerance of 0.2 meV. Where PBEsol left other forms near the best there, the lowest few were relaxed in r²SCAN too. Last, two in PBEsol began from the best structure of a nearby charge. That stage found no clearly lower state that is counted.", "Only its likeliest places and some random ones were calculated, so a lower one may have been missed.", "A guest that takes a host atom's site, and leaves that atom between the others, can count as this defect too, but the search often misses such forms. The values aren't compared with those of the two as separate defects, which may cost less.", "Only the nearest neighbours are listed, so longer bonds may be left out.", "Every value leaves out spin–orbit coupling, which in r²SCAN narrows the host's gap by 0.02 eV (1%).", "The host was relaxed with its symmetry kept. On a coarser k-mesh that both codes took, VASP's gap with the supercell's PAW files differs from our DFT code's in HSE06 by +0.003 eV (+0.1%), and in DD-RSH-CAM by +0.009 eV (+0.4%).", "DD-RSH-CAM's share of exact exchange comes from the electronic permittivity in r²SCAN, and wasn't made self-consistent. Fitted to the screening in the random-phase approximation on r²SCAN's bands, its inverse range is 1.24 Å⁻¹.", "The search can still miss a lower structure. In 91 settled defects of a random sample, twelve further random starting structures at each charge that they held lowered the least energy at some Fermi level by over 0.1 eV in 11, in r²SCAN's first supercell. The median of those falls was 0.4 eV (17% of the gap), and the largest 1.9 eV. Counting unstable charges too, 27 of 424 states fell by over 0.1 eV. This record's search had one more round than was tested there, and how often that still misses a structure wasn't measured.", "To scale any error here, 0.1 eV is 4.3% of this crystal's gap in HSE06. The tests and other runs of ours that the methods' notes cite mostly used earlier builds of the programs."], "on r²SCAN": ["Aligned by the mean electrostatic potential, HSE06's valence-band top lies 0.29 eV below r²SCAN's, and its conduction-band bottom 0.08 eV above r²SCAN's, whose gap is 1.94 eV with the supercell's settings. Unless it is said below, a deep level stays put while those edges move, so its depth changes by that edge's shift.", "With r²SCAN, VASP also relaxed the states that are stable or nearly so in a larger supercell, of 96 atoms whose images lie 13.4 Å apart, and corrected them likewise. That changed their energies by +0.03 eV at +1. The results include those changes, while the structures are the first cell's. Any other charge takes the change of the nearest one that was repeated. Counting from the valence-band top, the first cell alone gave (+1/0) shallow, about 0.15 eV from the conduction-band bottom by a hydrogen-like model.", "The level (+1/0) is shallow: no deeper state of its electron was found by a search that began in PBEsol, and a hydrogen-like model with a calculated band mass of 1.1 free-electron masses binds it by roughly 0.15 eV.", "At a charge of +1, it has 1 Ga at 2.63 Å, 3 Al at 2.63 Å and 6 P at 2.82 Å.", "These energies put the crystal 3 meV per atom above its competing phases of other formulas, which is within the functional's error, so it is taken as level with them, which narrows the chemical potentials' range or fixes them. From its element at 0 K, whatever else that would form, it costs 0.66 eV less.", "With the Fermi level at the valence-band top, the formation energy is 8.41 eV at a charge of −1. By these runs that charge is never stable, and in a larger cell the defect may not keep it.", "The chemical potentials rest on energies at 0 K in r²SCAN, by our DFT code, of the elements, the host and any competing phases, each relaxed within its symmetry and searched for lower magnetic states in small cells. Those phases were picked from lists of known and predicted crystals by earlier calculations and learned potentials' estimates, so one may have been missed. Unmeasured cells that seem to be only the host with a little of the guest weren't counted.", "The potentials depend on a compound of which our lists have no measured structure. If it isn't really so stable, the defect would usually cost less."], "on HSE06": ["Our DFT code then relaxed the perfect cell and four of the defect's structures in HSE06, on the same lattice. The perfect cell's atoms hardly moved. The valence-band top and the gap of 2.31 eV are HSE06's by our DFT code for the crystal's own cell, whose atoms were relaxed likewise, but on a k-mesh and with its symmetry kept. That hardly changed the gap.", "At each structure's end our DFT code searched for a lower electronic state, with the net spin free. The atoms were held in that search, so it can miss a state that is lower only once they have moved. For the states that count it found none more than 0.03 eV lower.", "With r²SCAN, VASP also relaxed the states that are stable or nearly so in a larger supercell, of 96 atoms whose images lie 13.4 Å apart, and corrected them likewise. That changed their energies by +0.03 eV at +1. HSE06 wasn't run in that cell, and its energies at those charges are given the same changes. Any other charge takes the change of the nearest one that was repeated.", "As the Fermi level rises through the gap, the defect's charge goes from +1 to 0. (+1/0) is shallow: no deeper state of its electron was found, and a hydrogen-like model with a calculated band mass of 1.1 free-electron masses binds it by roughly 0.15 eV. No negative state was found to be stable in the gap (though the crossing (+1/−1) lies only 0.36 eV inside the conduction band).", "Counting from the valence-band top, the study from r²SCAN's energies, in the same gap, has (+1/0) shallow, about 0.15 eV from the conduction-band bottom by a hydrogen-like model.", "At a charge of +1, it has 3 Al at 2.64 Å, 1 Ga at 2.65 Å and 6 P at 2.80 Å.", "The defect's own relaxation in HSE06 gained 0.01 eV at +1, 0.00 eV at 0 and 0.01 eV at −1.", "These further numbers aren't settled. Another state at a charge of 0 isn't counted, since some of the charge is in a band. If it is counted, then by HSE06's own states, at +1, 0 and −1, (+1/0) lies 0.00 eV below the conduction-band bottom. The energy of so spread an electron depends on the cell. At its one k-point, the perfect crystal's lowest empty level lies 0.44 eV above the conduction-band bottom, and the electron gains up to 0.13 eV by exchange with itself.", "A shallow level's depth isn't the hybrid's own, since the model takes the mass and permittivity that the study in r²SCAN used."], "on DD-RSH-CAM": ["Our DFT code then relaxed the perfect cell and four of the defect's structures in DD-RSH-CAM, on the same lattice. The perfect cell's atoms moved by up to 0.01 Å, which gained 0.01 eV, and the defect's structures were given the same moves beforehand. The valence-band top and the gap of 2.46 eV are DD-RSH-CAM's by our DFT code for the crystal's own cell, whose atoms were relaxed likewise, but on a k-mesh and with its symmetry kept. That widened the gap by 0.01 eV. DD-RSH-CAM's share of exact exchange falls from 100% at short range to 13% at long range, which is the inverse of the crystal's electronic permittivity, and is half way between at 0.4 Å.", "At each structure's end our DFT code searched for a lower electronic state, with the net spin free. The atoms were held in that search, so it can miss a state that is lower only once they have moved. For the states that count it found none more than 0.03 eV lower.", "With r²SCAN, VASP also relaxed the states that are stable or nearly so in a larger supercell, of 96 atoms whose images lie 13.4 Å apart, and corrected them likewise. That changed their energies by +0.03 eV at +1. DD-RSH-CAM wasn't run in that cell, and its energies at those charges are given the same changes. Any other charge takes the change of the nearest one that was repeated.", "As the Fermi level rises through the gap, the defect's charge goes from +1 to 0. (+1/0) is shallow: no deeper state of its electron was found, and a hydrogen-like model with a calculated band mass of 1.1 free-electron masses binds it by roughly 0.15 eV. No negative state was found to be stable in the gap (though the crossing (+1/−1) lies only 0.26 eV inside the conduction band).", "Counting from the valence-band top, the study from r²SCAN's energies, in HSE06's gap of 2.3 eV, has (+1/0) shallow, about 0.15 eV from the conduction-band bottom by a hydrogen-like model.", "At a charge of +1, it has 3 Al at 2.64 Å, 1 Ga at 2.65 Å and 6 P at 2.80 Å.", "At a charge of −1 it can rearrange, but the best such structure that was found misses being stable by 0.68 eV where it comes nearest: it has 4 P at 2.58 Å, 2 Ga at 2.86 Å and 4 Al at 2.88 Å.", "The defect's own relaxation in DD-RSH-CAM gained 0.02 eV at +1, 0.01 eV at 0 and 0.02 eV at −1.", "These further numbers aren't settled. Another state at a charge of 0 isn't counted, since some of the charge is in a band. If it is counted, then by DD-RSH-CAM's own states, at +1, 0 and −1, (+1/0) lies 0.09 eV below the conduction-band bottom. The energy of so spread an electron depends on the cell. At its one k-point, the perfect crystal's lowest empty level lies 0.46 eV above the conduction-band bottom, and the electron gains up to 0.24 eV by exchange with itself.", "A shallow level's depth isn't the hybrid's own, since the model takes the mass and permittivity that the study in r²SCAN used."]}, "run_times": ["HSE06 single point, with a search for lower states, in our DFT code (48 atoms): 61 s on 8 vCPUs (AMD EPYC).", "HSE06 relaxation, with a search for lower states, in our DFT code, 5 runs (48 to 49 atoms): 26 to 345 s each on 8 vCPUs (AMD EPYC, Intel Xeon).", "HSE06 band edges of the host in our DFT code (8 atoms): 6 s on 16 vCPUs (AMD EPYC).", "HSE06 relaxation of the host's own cell in our DFT code (8 atoms): 13 s on 8 vCPUs (AMD EPYC).", "HSE06 band edges of the host in our DFT code (8 atoms): 11 s on 8 vCPUs (AMD EPYC).", "DD-RSH-CAM single point, with a search for lower states, in our DFT code (48 atoms): 70 s on 8 vCPUs (AMD EPYC).", "DD-RSH-CAM relaxation, with a search for lower states, in our DFT code, 5 runs (48 to 49 atoms): 40 to 205 s each on 8 vCPUs (AMD EPYC, Intel Xeon).", "DD-RSH-CAM band edges of the host in our DFT code (8 atoms): 5 s on 16 vCPUs (AMD EPYC).", "DD-RSH-CAM relaxation of the host's own cell in our DFT code (8 atoms): 17 s on 8 vCPUs (AMD EPYC).", "DD-RSH-CAM band edges of the host in our DFT code (8 atoms): 25 s on 8 vCPUs (Intel Xeon).", "HSE06 single point of a reference in our DFT code (1 atoms): 9 s on 8 vCPUs (AMD EPYC).", "r²SCAN single point, with a search for lower states, in our DFT code, 2 runs (48 to 49 atoms): 26 to 35 s each on 8 vCPUs (AMD EPYC, Intel Xeon).", "r²SCAN single point of a reference in our DFT code (1 atoms): 6 s on 8 vCPUs (AMD EPYC)."]}